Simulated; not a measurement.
{"property": "adsorption energy", "adsorbate": "HNMe2", "adsorbate_name": "dimethylamine", "adsorbate_formula": "C2H7N", "surface": "Ir(111), with a quarter layer of O in fcc hollows (2×2)", "series": ["Adsorption of ammonia and the methylamines on Ir(111), with a quarter layer of O in fcc hollows (2×2), changing the number of methyl groups", "Adsorption of the secondary amines on Ir(111), with a quarter layer of O in fcc hollows (2×2), changing the alkyl groups", "Adsorption of HNMe2 on metals with adsorbed O, changing the metal, with its usual cover of O"], "definition": "The energy of the slab with one adsorbate, less those of the relaxed clean slab and the free adsorbate, so that a negative one means binding. It has no zero-point, thermal or spin–orbit term.", "method": "Plane-wave PAW DFT, with a dipole correction and Gaussian smearing of 0.2 eV, extrapolated to none. r²SCAN+rVV10 relaxed the slabs at a cutoff of 570 eV with a shifted 2×2 mesh, and their energies are single points with a shifted 3×3 mesh. rev-vdW-DF2 and vdW-DF2 each relaxed the lowest structure and its references again, with no search of its own (so a looser form may be lower in it) and with the slab scaled to its own lattice, at 510 eV (570 for vdW-DF2). The free adsorbate is in a box, at Γ with 0.01 eV of smearing, relaxed from a conformer that the learned potential OrbMol chose. The DFT code's cutoffs are the middle of a smooth edge, and its single points have its search for lower electronic states. The slab's runs have no spin.", "slab": "The slab was cut from the bulk crystal, with 4 atomic layers. The lowest 2 are held at the bulk's places. Its cell has 64 Ir and 4 O, and one adsorbate on one side, which is 0.98 per nm².", "search": "The learned potential PET-MAD with D3 and another learned potential proposed poses from 240 starts and 48 further moves. DFT took a few steps in 8 trials, and went on to relax 3. The search was for the whole molecule, and didn't look for its reactions, whose products may lie much lower. Starts were put in contact, so a barrier may lie between the gas and a structure here.", "known_errors": "This sort of face wasn't checked against measurements. On others r²SCAN+rVV10 mostly bound small adsorbates too strongly, with mean errors of 23% for atoms, radicals and CO on bare metals, 31% for other molecules there and 41% on bare conducting compounds. Against the RPA on its own structures, on Cu, Ru, Mo and TiN, r²SCAN+rVV10 bound molecules more strongly by 0.42 eV on average (44%, in 38 cases), and atoms and radicals by 0.45 eV (12%, in 17). rev-vdW-DF2 did so by 21% and 13%. In 70 random cases, two searches that were at least as thorough as this one differed by over 0.05 eV in five (by up to 1.2 eV, or about 50%), and in a sixth only one of them found a minimum with the molecule whole. So a lower structure is missed in a few per cent or more. In 25 cases, 1.3 to 2 times the area moved the energy by 0.02 eV on average (1%), and 0.19 at most. On ten metallic faces two more held layers moved CO's and O's energies by 0.06 eV on average (2%), and by 0.13 at most. ", "adsorption_energy_eV": {"r²SCAN+rVV10": -1.84, "rev-vdW-DF2": -1.61, "vdW-DF2": -1.22}, "agreement": "The 3 functionals agree on the sign. They span 0.62 eV, or 34% of r²SCAN+rVV10's value.", "log10_of_the_desorption_rate_per_s": {"about": "Only an estimate, which takes the binding energy for the barrier. Its prefactor of 1e16 per second is assumed, and could be off by two or three powers of ten. Each 0.1 eV of error in the energy is about another, and r²SCAN+rVV10 mostly binds too strongly, so the true rate is probably higher, and may lie outside the range. A reaction may come first.", "150 °C": {"r²SCAN+rVV10": -6, "range_over_the_functionals": [-6, 1]}, "300 °C": {"r²SCAN+rVV10": 0, "range_over_the_functionals": [0, 5]}}, "in_r²SCAN+rVV10": {"geometry": {"about": "A bond here is a distance within 0.4 Å of the sum of two covalent radii, or 0.3 Å with H.", "binding": "Its N is bonded to 1 Ir of the surface.", "bonds_to_the_surface": {"adsorbate N (which had bonds to 2 C and 1 H) to surface Ir": {"ang": [2.2], "bond_index_ICOBI": [0.39]}}, "height_of_its_lowest_N_over_the_outermost_O_ang": 1.07, "its_most_changed_bonds_free_and_adsorbed_ang": {"C–N": [[1.452, 1.484], [1.452, 1.484]]}, "angles_free_and_adsorbed_deg": {"at its bonded N": [[109.4, 109.4, 112.1], [107.5, 107.5, 107.6]]}, "largest_move_in_the_slab_but_for_H_ang": {"Ir": 0.16}, "shortest_distance_to_its_periodic_images_ang": 6.65}, "parts_of_the_energy_eV": {"straining_the_slab": 0.18, "straining_the_adsorbate": 0.08, "joining_the_two_in_those_shapes": -2.1}, "rVV10's_term_within_the_whole_eV": -0.45, "bader_charges_e": {"net_on_the_adsorbate's_atoms": 0.26, "at_its_closest_bonds_before_and_after": {"adsorbate N (which had bonds to 2 C and 1 H)": [-1.03, -1.0], "surface Ir": [-0.06, 0.12]}}, "dipole_of_the_free_adsorbate_debye": 0.97, "work_function_clean_and_covered_eV": [5.76, 4.57], "d_band_centre_of_the_clean_site_from_the_fermi_level_eV": {"Ir": -2.27}, "other_relaxed_structures": [{"binding": "Its N is bonded to 1 Ir of the surface. It donates 1 hydrogen bond.", "closest_bonds": ["adsorbate N (which had bonds to 2 C and 1 H) to surface Ir, 2.21 Å"], "energy_from_the_same_zero_eV": -1.79}, {"binding": "1 of its H is bonded to 1 Ir of the surface. It donates 1 hydrogen bond.", "closest_bonds": ["adsorbate H (which had bonds to 1 C) to surface Ir, 1.79 Å"], "energy_from_the_same_zero_eV": -1.03}], "structure": {"about": "In Å, from the slab's nearest atom, with z along the outward normal.", "cell_ang": [[10.844, 0.0, 0.0], [-5.422, 9.391, 0.0], [0.0, 0.0, 29.0]], "adsorbate": ["C 1.20 -0.50 2.89", "N 0.00 0.05 2.20", "C -1.20 -0.47 2.90", "H 2.10 -0.05 2.51", "H 1.11 -0.30 3.96", "H 1.22 -1.58 2.73", "H 0.02 1.06 2.33", "H -2.09 0.01 2.52", "H -1.10 -0.28 3.97", "H -1.26 -1.55 2.73"], "nearest_atoms_of_the_slab": ["Ir 0.00 0.00 0.00", "O -2.72 1.60 1.12", "O 2.71 1.60 1.13", "O -0.01 -3.12 1.14", "Ir 2.72 -0.04 -0.11", "Ir -2.73 -0.05 -0.11", "Ir 1.41 -2.31 -0.10", "Ir -1.42 -2.31 -0.10", "Ir 1.30 2.41 -0.09", "Ir -1.30 2.41 -0.09"]}}, "as_the_other_functionals_relaxed_it": {"rev-vdW-DF2": {"lattice_longer_by_percent": 0.6, "bond_from_its_N_to_Ir_ang": 2.23}, "vdW-DF2": {"lattice_longer_by_percent": 4.0, "bond_from_its_N_to_Ir_ang": 2.34}}, "orbital_levels_from_the_vacuum_eV": {"about": "An empty level within 1.2 eV of the vacuum is left out.", "r²SCAN+rVV10": {"free_adsorbate": {"highest_filled": -5.28}}}, "runs_below": "They are those on the slab with its adsorbate, and any that ran out of memory. The references' had like inputs, and are left out with their warnings. The first steps were stopped after six on purpose, which the DFT code can call a failure.", "run_times": ["relaxations with a learned potential, and not DFT (78 atoms): 22 s on one shared H100.", "search for poses with the learned potential PET-MAD-S 1.6.0 and D3 (78 atoms): 945 s on 16 vCPUs (AMD EPYC).", "r²SCAN+rVV10 first steps from several poses in the DFT code, 2 runs (78 atoms): 1,195 to 2,961 s each on 8 vCPUs (AMD EPYC, Intel Xeon).", "r²SCAN+rVV10 relaxation, 3 runs (78 atoms): 97 to 912 s each on 8 vCPUs (AMD EPYC, Intel Xeon).", "r²SCAN+rVV10 single point, 3 runs (78 atoms): 439 to 1,003 s each on 8 vCPUs (AMD EPYC, Intel Xeon).", "rev-vdW-DF2 relaxation (78 atoms): 351 s on 8 vCPUs (AMD EPYC).", "rev-vdW-DF2 single point (78 atoms): 144 s on 8 vCPUs (AMD EPYC).", "vdW-DF2 relaxation (78 atoms): 275 s on 8 vCPUs (AMD EPYC).", "vdW-DF2 single point (78 atoms): 103 s on 16 vCPUs (Intel Xeon)."]}